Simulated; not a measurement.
{"formula": "HfZrTiNi2Pd2As4", "space_group": "Pm", "property": "Bader charges", "method": {"name": "r²SCAN, with Bader's analysis of the density", "program": "our DFT code", "known_error": "In our tests on over 100 crystals, our DFT code's and VASP's mean charges of an element differed by 0.01 e in the median, and by about 0.3 e at most, in perchlorates, where our DFT code's match a calculation with all the electrons."}, "notes": ["Sites are numbered by element in the order of the structure's list, and are given only where an element's atoms differ by 0.05 e or more.", "A Bader charge is not an oxidation state: in a salt it's usually smaller, and in an alloy it also counts how the atoms share the space.", "Our own script averages the atoms' charges, and gives any maximum of the density on a bond between two like atoms of a non-metal or metalloid to those atoms.", "Electrons between the atoms, as in an electride, count as an atom's unless the density has a maximum there.", "The values leave out spin–orbit coupling."], "structure": {"cell": {"a": 6.445, "b": 3.823, "c": 7.367, "beta": 90.64}, "sites": [["Hf", "1a", 0, 0, 0], ["Zr", "1b", 0.0741, 0.5, 0.612], ["Ti", "1b", 0.564, 0.5, 0.486], ["Ni", "1a", 0.9203, 0, 0.3598], ["Ni", "1b", 0.1615, 0.5, 0.2495], ["Pd", "1a", 0.3844, 0, 0.7423], ["Pd", "1b", 0.6837, 0.5, 0.8789], ["As", "1a", 0.2993, 0, 0.3977], ["As", "1a", 0.7797, 0, 0.6605], ["As", "1b", 0.2896, 0.5, 0.9504], ["As", "1b", 0.7788, 0.5, 0.2063]], "relaxed_in": "r²SCAN", "starting_structure": "a calculated one from the Open Quantum Materials Database"}, "values": {"mean_charges_e": {"Hf": 1.76, "Zr": 1.64, "Ti": 1.43, "Ni": -0.21, "Pd": -0.5, "As": -0.86}, "charges_of_unlike_sites_e": {"Pd1": -0.55, "Pd2": -0.44, "As1": -0.84, "As2": -1.08, "As3": -0.8, "As4": -0.7}, "mean_basin_volumes_Å3": {"Hf": 13.5, "Zr": 13.4, "Ti": 10.7, "Ni": 12.5, "Pd": 18.3, "As": 20.6}}, "ground_state": {"method": "r²SCAN", "program": "our DFT code", "energy_above_hull_meV_per_atom": 7, "magnetic_order": "none"}, "run_times": {"this_property": ["Our DFT code, r²SCAN single point with Bader charges (11 atoms, 480 k-points): 31 s on 16 vCPUs (AMD EPYC)."]}}